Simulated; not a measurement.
{"formula": "TaVWMo3", "space_group": "P2_1/m", "property": "electric field gradients and quadrupole couplings", "method": {"name": "r²SCAN", "program": "dft", "known_error": "In our tests on 74 crystals, 83 quadrupole couplings of various elements lay typically 10% from the measured ones, and within 25% four times in five, though small ones can be far off."}, "notes": ["The gradients are for atoms at rest. Vzz is the tensor's principal value of largest size. A coupling is the size of eQVzz/h, for the isotope's tabulated quadrupole moment Q (Stone, IAEA, INDC(NDS)-0833, 2021). A site's number counts its element's sites in the structure's order.", "Spin–orbit coupling is left out, which can move the gradients at and beside Ta and W. In our tests it moved some heavy elements' by next to nothing, and Bi's in Bi₂Se₃ by over half.", "We haven't compared a gradient at W with measurement, so the known error doesn't cover it."], "caution": "Some of these results are doubtful; see the notes after them.", "values": {"sites": {"Ta": {"Vzz_1e21_V_per_m2": -4.46, "asymmetry": 0.59, "isotope": "181Ta", "quadrupole_coupling_size_MHz": 342, "highest_NQR_line_MHz": 70.6}, "V": {"Vzz_1e21_V_per_m2": 0.58, "asymmetry": 0.55, "Vzz_axis": "at 71° to its shortest bond (to Mo)", "isotope": "51V", "quadrupole_coupling_size_MHz": 0.729, "highest_NQR_line_MHz": 0.151}, "W": {"Vzz_1e21_V_per_m2": 2.05, "asymmetry": 0.36}, "Mo1": {"Vzz_1e21_V_per_m2": -1.57, "asymmetry": 0.43, "isotope": "95Mo", "quadrupole_coupling_size_MHz": 0.835, "highest_NQR_line_MHz": 0.242}, "Mo2": {"Vzz_1e21_V_per_m2": -1.59, "asymmetry": 0.06, "isotope": "95Mo", "quadrupole_coupling_size_MHz": 0.844, "highest_NQR_line_MHz": 0.253}, "Mo3": {"Vzz_1e21_V_per_m2": -1.17, "asymmetry": 0.37, "isotope": "95Mo", "quadrupole_coupling_size_MHz": 0.622, "highest_NQR_line_MHz": 0.182}}}, "structure": {"cell": {"a": 7.023, "b": 3.149, "c": 8.947, "beta": 108.57}, "sites": [["Ta", "2e", 0.0008, 0.25, 0.1284], ["V", "2e", 0.6619, 0.25, 0.7888], ["W", "2e", 0, 0.25, 0.6217], ["Mo", "2e", 0.3364, 0.25, 0.4581], ["Mo", "2e", 0.3396, 0.25, 0.9602], ["Mo", "2e", 0.6619, 0.25, 0.2917]], "relaxed_in": "r²SCAN", "starting_structure": "a calculated one from the Alexandria database"}, "ground_state": {"method": "r²SCAN", "program": "dft", "energy_above_hull_meV_per_atom": 62, "magnetic_order": "none"}, "notes_on_the_results": {"notes": ["At V, a coarser mesh of k-points changes the gradient by 12%.", "By Löwdin's projections, V's d orbitals hold 3.87 electrons, and dxy + dx²−y² − (dxz + dyz)/2 − dz² is +0.06, with z along the axis of Vzz. These counts move charge from anions to cations, so they compare only between sites with like neighbours, and to about 0.03 electron. A positive imbalance makes Vzz more positive, but uneven p orbitals, which aren't counted, often outweigh it.", "At Ta, W, Mo1, Mo2 and Mo3, a coarser mesh of k-points may change the gradient by up to a quarter, or by 0.04 × 10²¹ V/m² where it is small."]}, "run_times": {"this_property": ["r²SCAN single point with electric field gradients, 2 runs (12 atoms): 12 s (480 k-points) and 34 s (980 k-points) on 16 vCPUs.", "r²SCAN single point (12 atoms, 480 k-points): 21 s on 16 vCPUs (AMD EPYC).", "Together these used 18 vCPU-minutes."]}}